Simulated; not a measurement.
{"formula": "Na2Li(NH2)3", "space_group": "P4_2/m", "property": "point defect", "of": {"defect": "interstitial H"}, "method": {"name": "HSE06 supercell at one k-point, with the atoms held where r²SCAN left them after a search in PBEsol, and corrected for its size", "program": "VASP 6.6.1, with our DFT code for the band gap and the permittivities, and pydefect 0.10.1 for the correction", "known_error": "Hydrogen's levels were 0.09 eV from measured ones on average in eight semiconductors, though in wide gaps it came out deep where a shallow state is also seen."}, "notes": ["Charges from +1 to −1 were calculated, in a supercell of 96 atoms whose images lie 8.8 Å apart. There, at one mean-value k-point, away from Γ, VASP relaxed twelve defect structures with PBEsol, and then, with r²SCAN, the best at each charge that the defect held. A relaxation stops, often at its first step in the second functional, once it is predicted to gain under 4 meV more in the first or 8 meV in the second, and that gain is counted. One that runs out of steps may have up to 50 meV left. The size correction (after Kumagai and Oba) uses a static permittivity of 14.7 to 16.1 by axis.", "Only its likeliest places were calculated, so a lower one may have been missed. Only the nearest neighbours are listed, so longer bonds may be left out.", "The remaining notes are on the crystal's structure and ground state.", "The gap in r²SCAN is typically 20 to 30% too narrow, by our tests."], "caution": "Some of these results are doubtful; see the notes after them.", "structure": {"cell": {"a": 6.2, "c": 10.866}, "sites": [["Na", "2a", 0, 0, 0], ["Na", "2f", 0.5, 0.5, 0.25], ["Na", "4i", 0, 0.5, 0.1425], ["Li", "4j", 0.3578, 0.3473, 0], ["N", "4j", 0.2742, 0.6607, 0], ["N", "8k", 0.2015, 0.7236, 0.3389], ["H", "8k", 0.0557, 0.6554, 0.3586], ["H", "8k", 0.1652, 0.1627, 0.2266], ["H", "8k", 0.2432, 0.3082, 0.4263]], "relaxed_in": "r²SCAN", "starting_structure": "a calculated one from the Materials Project"}, "values": {"host_band_gap_eV": 3.99, "stable_charges": [1, -1], "transition_levels": [{"charges": "+1/-1", "above_valence_band_eV": 3.3, "below_conduction_band_eV": 0.69}]}, "ground_state": {"method": "r²SCAN", "program": "our DFT code", "energy_above_hull_meV_per_atom": 0, "magnetic_order": "none"}, "notes_on_the_results": {"notes": ["VASP then ran HSE06 on two of the defect's structures and on the perfect cell, with the atoms held. Those are the states that were stable in r²SCAN or might become so, and the hybrid hasn't tested any other charge. The valence-band top is the perfect cell's highest level, moved by r²SCAN's step from its k-point to the true top, and the gap of 4.0 eV is HSE06's by our DFT code.", "As the Fermi level rises through the gap, the defect's charge goes from +1 to −1. (+1/−1) lies 3.30 eV above the valence-band top and 0.69 eV below the conduction-band bottom. It takes more than one electron at once (negative U), and there the charge 0 lies 0.66 eV higher by a hydrogen-like estimate.", "Counting from the valence-band top, the study from r²SCAN's energies, in the same gap, has (+1/−1) at 3.21 eV.", "At a charge of +1, it has 1 N at 1.03 Å. At a charge of −1, it has 4 H at 1.57 to 2.04 Å and 1 Na at 2.18 Å, and one N atom has moved 0.7 Å away from it.", "HSE06 often makes so wide a gap too narrow, by a few tenths of an eV or, in the widest, by over 2 eV, so levels may lie further from one edge or both than is given, and one just inside the true gap may be missed."]}, "run_times": {"this_property": ["Our DFT code, r²SCAN single point (48 atoms, 36 k-points): 14 s on 4 vCPUs (Intel Xeon).", "Our DFT code, HSE06 single point with band energies (48 atoms, 18 k-points, bands at 1 k-point): 89 s on 16 vCPUs (Intel Xeon).", "Our DFT code, r²SCAN single point with band energies (48 atoms, 75 k-points, bands at 4 k-points): 7 s on 16 vCPUs (Intel Xeon).", "Our DFT code, r²SCAN DFPT Γ-point phonons, permittivity and Born charges with their ground state (48 atoms, 36 k-points, further k-points of its own for the field's response): 76 s on 16 vCPUs (AMD EPYC).", "pydefect, finite-size charge corrections, 16 runs: 2 to 4 s each on 4 vCPUs, summing to 36 s.", "Its runs, timed or not, include those on the perfect crystal, and the semilocal search for the defect's structures."]}}